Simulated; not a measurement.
{"formula": "CaY2Po4", "space_group": "P2/m", "property": "electric field gradients and quadrupole couplings", "method": {"name": "r²SCAN+rVV10", "program": "dft", "known_error": "In our tests on 74 crystals, 83 quadrupole couplings of various elements lay typically 10% from the measured ones, and within 25% four times in five, though small ones can be far off."}, "notes": ["The gradients are for atoms at rest. Vzz is the tensor's principal value of largest size. A coupling is the size of eQVzz/h, for the isotope's tabulated quadrupole moment Q (Stone, IAEA, INDC(NDS)-0833, 2021). A site's number counts its element's sites in the structure's order.", "Spin–orbit coupling is left out, which can move the gradients at and beside Po. In our tests it moved some heavy elements' by next to nothing, and Bi's in Bi₂Se₃ by over half.", "We haven't compared a gradient at Po1 and Po2 with measurement, so the known error doesn't cover it.", "The remaining notes are on the crystal's structure and ground state.", "Nearly all the compounds of Po from which the hull is built are copies of like elements' compounds, so a missing competing phase is likelier than usual.", "Without spin–orbit coupling, the gap in r²SCAN+rVV10 of a compound of Pb, Bi or Po can be far wider than the real one, as it is in PbTe and Bi₂Te₃.", "With spin–orbit coupling a gap in r²SCAN+rVV10 is usually too narrow, so it needn't be nearer the real one than the gap without."], "structure": {"cell": {"a": 7.663, "b": 4.473, "c": 7.813, "beta": 108.04}, "sites": [["Ca", "1a", 0, 0, 0], ["Y", "1f", 0, 0.5, 0.5], ["Y", "1g", 0.5, 0, 0.5], ["Po", "2m", 0.2513, 0, 0.7457], ["Po", "2n", 0.2622, 0.5, 0.2487]], "relaxed_in": "r²SCAN+rVV10", "starting_structure": "a guess, made by putting other elements into another crystal's structure, with its cell estimated from like compounds, by learned potentials and a fit to DFT's volumes"}, "values": {"sites": {"Ca": {"Vzz_1e21_V_per_m2": -0.96, "asymmetry": 0.13, "Vzz_axis": "towards a neighbouring Po", "isotope": "43Ca", "quadrupole_coupling_size_MHz": 0.949, "highest_NQR_line_MHz": 0.203}, "Y1": {"Vzz_1e21_V_per_m2": 1.98, "asymmetry": 0.35}, "Y2": {"Vzz_1e21_V_per_m2": -3.2, "asymmetry": 0.07}, "Po1": {"Vzz_1e21_V_per_m2": 3.79, "asymmetry": 0.11}, "Po2": {"Vzz_1e21_V_per_m2": -8.75, "asymmetry": 0.27}}}, "ground_state": {"method": "r²SCAN+rVV10", "program": "dft", "energy_above_hull_meV_per_atom": 14, "magnetic_order": "none"}, "run_times": {"this_property": ["r²SCAN+rVV10 single point with electric field gradients (7 atoms, 144 k-points): 38 s on 4 vCPUs (Intel Xeon)."]}}